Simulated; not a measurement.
{"formula": "ZnGa2TeS3", "space_group": "P1", "property": "Bader charges", "method": {"name": "r²SCAN, with Bader's analysis of the density", "program": "our DFT code", "known_error": "In our tests on over 100 crystals, our DFT code's and VASP's mean charges of an element differed by 0.01 e in the median, and by about 0.3 e at most, in perchlorates, where our DFT code's match a calculation with all the electrons."}, "notes": ["A Bader charge is not an oxidation state: in a salt it's usually smaller, and in an alloy it also counts how the atoms share the space.", "Our own script averages the atoms' charges, and gives any maximum of the density on a bond between two like atoms of a non-metal or metalloid to those atoms.", "The values leave out spin–orbit coupling.", "The remaining notes are on the crystal's structure and ground state.", "The gap in r²SCAN is typically 20 to 30% too narrow, by our tests."], "values": {"mean_charges_e": {"Zn": 0.87, "Ga": 1.16, "Te": -0.44, "S": -0.92}, "mean_basin_volumes_Å3": {"Zn": 14.3, "Ga": 13.9, "Te": 36.7, "S": 28.4}}, "structure": {"cell": {"a": 5.481, "b": 5.557, "c": 6.489, "alpha": 112.6, "beta": 112.85, "gamma": 92.03}, "sites": [["Zn", "1a", 0, 0, 0], ["Ga", "1a", 0.5234, 0.4839, 0.0059], ["Ga", "1a", 0.7853, 0.2654, 0.5238], ["Te", "1a", 0.3832, 0.8587, 0.2974], ["S", "1a", 0.1449, 0.1357, 0.7565], ["S", "1a", 0.6459, 0.6112, 0.7554], ["S", "1a", 0.8855, 0.3678, 0.2513]], "relaxed_in": "r²SCAN", "starting_structure": "a calculated one from the Open Quantum Materials Database"}, "ground_state": {"method": "r²SCAN", "program": "our DFT code", "energy_above_hull_meV_per_atom": 31, "magnetic_order": "none"}, "run_times": {"this_property": ["Our DFT code, r²SCAN single point with Bader charges (7 atoms, 294 k-points): 13 s on 16 vCPUs (AMD EPYC)."]}}